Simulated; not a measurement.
{"material": "amorphous TiO₂", "defect": "Ga in place of Ti", "method": "These results are calculated by density functional theory, in the hybrid HSE06 unless a key names another functional. The film is modelled by 6 periodic cells, with no surface, which were chosen from 8 for a low energy and a wide gap. First the learned potential PET-MAD-S 1.6 quenched them from the melt at about 50 K/ps, with springs to keep hot anions from pairing. r²SCAN then aged each by keeping whichever of over 100 local disturbances lowered it, and r²SCAN+rVV10 relaxed it to zero stress. Plain r²SCAN then relaxed its atoms once more. Each site is a random Ti atom of a cell. The film only relaxes about the defect, and isn't melted or annealed with it, so an impurity that was there during growth may be bonded otherwise. Our plane-wave PAW DFT code relaxed each charge at fixed volume and spin, first in r²SCAN (500 eV) from distorted starts and from the neighbouring charges' structures, and then in HSE06 (450 eV) from the best of those, at Γ. Spin–orbit coupling and zero-point motion are left out. Charged cells have Kumagai and Oba's correction, and vertical levels that of Gake et al., both in our own code, with the film's dielectric constants from perturbation theory in r²SCAN, at Γ in one to three of its cells.", "known_error": "In our tests, mostly on vacancies, H and main-group guests in oxides and nitrides, a site's thermodynamic level in HSE06 moved by 0.05 eV in VASP at the same structures (root mean square), by 0.2 in a cell four times as large, and by 0.2 with 60% more starts, which moved a mean of six sites by 0.1. Most hardly moved, and a few by 1 eV or more. Those starts moved HSE06's vertical levels by 0.4 eV, and formation energies in both HSE06 and r²SCAN by 0.2, apart from two sites in Si₃N₄. Where we compared them, HSE06's gaps of such cells lay from about 1.5 eV under measured ones (SiO₂ and AlN) to about 1 over (Nb₂O₅), so whether a level near an edge is in a real film's gap isn't settled.", "check_against_measurements": "In HSE06, eleven vertical levels in amorphous oxides were 0.9 eV from measured absorption, photoemission and detrapping energies (root mean square), which misses our bar of 0.6, though an absorption also has the attraction that these leave out. The error in a change was 1.2 eV, against 2.1 for predicting none. HSE06's thermodynamic levels in two silicate glasses failed against redox potentials in melts: under 80% of pairs were in order, and changes were worse than predicting none. A melt compensates each charge and these cells don't, and the errors follow the defect's charge, by about 1 eV for each unit.", "definitions": "A level is the Fermi level at which two relaxed charges are equal in energy, whatever barrier lies between them. A vertical level keeps the atoms of its first charge, and has no attraction between electron and hole. Each method's edges are its own highest filled and lowest empty levels of the same cell with nothing added. They can be tail states, and they and the film's own traps can lie on the miscoordinated atoms that a fast quench leaves. U is the level at which a charge gains an electron less that at which it loses one. It is given only at sites where every carrier is on or beside the defect, and the spin on the Ga changes in both steps with no bond between anions made or broken, so its mean needn't be the difference of the mean levels. A carrier counts as spread if under about half of it lies in a sphere of 15 atoms' volume. So small a cell can't hold a shallow, hydrogen-like state. A state with no unpaired electron is spin-restricted. Each method has its own state of each charge, which is the lowest that it found, except that one with a spread carrier has to be 0.7 eV lower to count, and one with a carrier trapped elsewhere 0.5 eV. Charges that weren't tried can be lower, as the film itself can trap further carriers. A bond is any contact within 0.45 Å of the covalent radii's sum that no third atom bridges at over 80°. Formation energies have the Fermi level at the method's own valence edge, and exchange atoms with α-Ga and ω-Ti. They leave out what the glass itself gained, where undoing the defect shows a gain. If the Ga held all the change, its formal valence would be the charge plus 4. An atom's spin or share is that in its Voronoi cell.", "charges_tried": ["0", "−1", "−2", "−3"], "site": "5 of 6", "place_angstrom": [7.0, 7.32, 3.13], "bonds_of_the_Ti_that_was_there_in_r2scan": "O at 1.89, O at 1.89, O at 1.91, O at 1.95, O at 2.16, O at 2.16 Å", "the_host_cells_atoms_by_number_of_bonds_in_r2scan": {"O": {"2": 16, "3": 49, "4": 7}, "Ti": {"5": 12, "6": 21, "7": 3}}, "structure_before_relaxing_made_from_the_r2scan_host": {"lattice_angstrom": [[10.598, 0.088, -0.123], [0.089, 10.547, -0.091], [-0.128, -0.089, 11.126]], "positions_angstrom": {"O1": [3.13, 9.48, 5.54], "O2": [3.75, 8.34, 9.42], "O3": [0.63, 1.91, 8.08], "O4": [7.34, 2.26, 3.4], "O5": [7.53, 2.37, 9.15], "O6": [6.27, 10.16, 5.37], "O7": [8.81, 9.53, 0.02], "O8": [8.12, 7.13, 4.63], "O9": [8.92, 0.26, 5.01], "O10": [9.63, 1.46, 10.42], "O11": [5.44, 4.07, 9.72], "O12": [1.95, 5.38, 2.14], "O13": [6.67, 7.08, 6.96], "O14": [5.39, 8.2, 3.67], "O15": [3.64, 4.04, 0.66], "O16": [0.79, 0.66, 3.8], "O17": [9.02, 5.43, 6.49], "O18": [6.1, 1.52, 6.97], "O19": [10.34, 7.64, 5.94], "O20": [7.91, 5.31, 10.35], "O21": [2.17, 3.1, 3.22], "O22": [5.11, 6.12, 11.08], "O23": [2.23, 6.89, 5.01], "O24": [5.13, 3.42, 3.04], "O25": [3.52, 4.98, 4.67], "O26": [7.21, 5.79, 2.03], "O27": [8.35, 9.03, 6.47], "O28": [0.64, 10.0, 6.58], "O29": [6.01, 10.56, 2.42], "O30": [3.5, 0.93, 7.66], "O31": [9.66, 4.08, 8.82], "O32": [0.9, 4.98, 6.38], "O33": [2.56, 6.31, 10.87], "O34": [4.18, 6.16, 2.51], "O35": [1.37, 2.35, 0.89], "O36": [4.38, 1.67, 1.07], "O37": [5.25, 1.43, 9.38], "O38": [9.12, 7.21, 8.45], "O39": [0.69, 5.95, 9.11], "O40": [3.6, 5.98, 8.48], "O41": [7.16, 1.04, 0.64], "O42": [3.0, 0.09, 2.86], "O43": [9.89, 7.13, 0.0], "O44": [0.43, 8.78, 4.14], "O45": [6.05, 5.76, 4.3], "O46": [0.76, 10.27, 1.14], "O47": [2.78, 3.23, 9.5], "O48": [1.81, 7.35, 7.38], "O49": [5.58, 9.85, 10.35], "O50": [8.08, 4.43, 4.51], "O51": [7.53, 10.13, 8.44], "O52": [6.28, 7.63, 9.26], "O53": [3.29, 3.84, 7.0], "O54": [4.33, 6.8, 6.23], "O55": [10.52, 4.6, 0.42], "O56": [8.95, 1.49, 7.19], "O57": [2.75, 0.55, 10.2], "O58": [6.61, 8.27, 1.22], "O59": [4.0, 8.55, 0.94], "O60": [9.91, 2.73, 2.27], "O61": [2.97, 8.24, 3.13], "O62": [1.12, 8.0, 1.58], "O63": [0.93, 8.61, 9.83], "O64": [8.27, 8.79, 3.0], "O65": [1.73, 1.91, 5.9], "O66": [6.5, 4.29, 7.0], "O67": [9.08, 0.44, 2.24], "O68": [4.9, 9.3, 7.54], "O69": [9.97, 2.68, 5.0], "O70": [6.81, 3.5, 1.24], "O71": [4.1, 1.34, 4.84], "O72": [-0.13, 4.94, 3.57], "Ti73": [7.53, 0.26, 6.55], "Ti74": [-0.62, 4.42, 5.19], "Ti75": [2.81, 5.58, 6.51], "Ti76": [0.62, 4.04, 2.14], "Ti77": [2.39, 1.54, 4.17], "Ti78": [2.83, 2.16, 11.14], "Ti79": [10.36, 1.41, 0.96], "Ti80": [6.63, 4.93, 0.08], "Ti81": [4.56, 0.14, 6.1], "Ti82": [5.91, 1.85, 1.92], "Ti83": [4.88, 7.5, 7.9], "Ti84": [9.0, 1.65, 3.63], "Ti85": [9.2, 8.66, 4.8], "Ti86": [9.77, 5.48, 10.18], "Ti87": [9.52, 2.36, 8.8], "Ti88": [4.16, 10.36, 9.14], "Ti89": [2.43, 2.4, 7.66], "Ti90": [1.58, 8.54, 5.8], "Ti91": [3.72, 4.79, 10.17], "Ti92": [6.8, 0.66, 9.95], "Ti93": [6.84, 4.29, 3.14], "Ti94": [7.78, 9.87, 1.47], "Ti95": [1.46, 9.57, 2.8], "Ti96": [2.67, 6.98, 1.54], "Ti97": [10.57, 8.75, 0.02], "Ti98": [10.46, 6.39, 7.28], "Ti99": [7.19, 5.58, 5.88], "Ti100": [4.5, 9.42, 2.48], "Ti101": [0.01, 1.09, 6.36], "Ti102": [2.07, 7.3, 9.3], "Ti103": [7.72, 8.19, 8.07], "Ti104": [3.97, 6.92, 4.31], "Ti105": [6.11, 2.94, 8.19], "Ti106": [3.55, 4.41, 2.94], "Ti107": [5.35, 7.99, 10.91], "Ga108": [7.0, 7.32, 3.13]}}, "gap_in_hse06_ev": 4.22, "gap_in_r2scan_ev": 2.98, "levels": [{"charges": "0/−1", "above_valence_edge_in_hse06_ev": 1.13, "below_conduction_edge_in_hse06_ev": 3.09, "above_valence_edge_in_r2scan_ev": 0.48, "notes_on_hse06": ["Here a carrier lies mainly on the film's atoms beyond the defect's first neighbours at charge 0, in a trap that the film has anyway or that the defect made."]}, {"charges": "−1/−2", "above_valence_edge_in_hse06_ev": 3.66, "below_conduction_edge_in_hse06_ev": 0.55, "above_valence_edge_in_r2scan_ev": 2.94, "notes_on_hse06": ["Here a carrier lies mainly on the film's atoms beyond the defect's first neighbours at charge −2, in a trap that the film has anyway or that the defect made."]}, {"charges": "−2/−3", "above_valence_edge_in_hse06_ev": 3.88, "below_conduction_edge_in_hse06_ev": 0.34, "above_valence_edge_in_r2scan_ev": 3.18, "notes_on_hse06": ["Here a carrier lies mainly on the film's atoms beyond the defect's first neighbours at charge −2 and −3, in a trap that the film has anyway or that the defect made."]}], "states_in_hse06": [{"charge": "0", "unpaired_electrons": 1, "carriers": "some trapped elsewhere in the film", "lowest_of_the_charges_tried_at_fermi_levels": "below 1.13 eV", "formation_energy_in_r2scan_ev": 5.79, "bonds_of_the_added_Ga": "O at 1.86, O at 1.90, O at 1.90, O at 1.93, O at 2.14 Å", "atoms_with_most_spin": [{"atom": "O25", "spin": 0.72, "from_the_added_atom_angstrom": 4.8, "bonds": "Ti at 2.00, Ti at 2.01, Ti at 2.26 Å"}, {"atom": "O23", "spin": 0.28, "from_the_added_atom_angstrom": 5.3, "bonds": "Ti at 1.93, Ti at 2.00, Ti at 2.11 Å"}], "other_minima": [{"uncorrected_energy_over_this_in_hse06_ev": 0.87, "unpaired_electrons": 1, "carriers": "on or beside the defect"}], "unpaired_electrons_tried_in_either_method": [1], "starts": {"HSE06": 3, "r²SCAN": 10}, "largest_force_ev_per_angstrom": 0.023, "relaxed_positions_of_atoms_that_moved_over_0.15_angstrom": {"O1": [3.11, 9.31, 5.47], "O18": [6.42, 1.76, 6.92], "O23": [2.25, 6.72, 4.94], "O25": [3.34, 5.01, 4.68], "O26": [7.08, 5.76, 2.12], "O45": [5.86, 5.54, 4.49], "O56": [9.07, 1.39, 7.27], "O58": [6.69, 8.3, 1.07], "O66": [6.5, 4.44, 7.14], "Ti76": [0.56, 4.13, 2.28], "Ti80": [6.65, 4.99, 0.22], "Ti81": [4.37, -0.03, 6.05], "Ti93": [6.72, 4.3, 3.25], "Ti106": [3.53, 4.32, 2.54], "Ga108": [7.09, 7.42, 2.97]}}, {"charge": "−1", "unpaired_electrons": 0, "lowest_of_the_charges_tried_at_fermi_levels": "above 1.13 eV and below 3.66 eV", "formation_energy_in_r2scan_ev": 6.28, "correction_included_in_hse06_ev": 0.08, "bonds_of_the_added_Ga": "O at 1.87, O at 1.90, O at 1.91, O at 1.92, O at 2.15 Å", "unpaired_electrons_tried_in_either_method": [0], "starts": {"HSE06": 2, "r²SCAN": 8}, "largest_force_ev_per_angstrom": 0.036, "relaxed_positions_of_atoms_that_moved_over_0.15_angstrom": {"O18": [6.32, 1.71, 6.95], "O45": [5.95, 5.53, 4.46], "O58": [6.66, 8.32, 1.09], "O66": [6.57, 4.39, 7.11], "Ti81": [4.39, 0.02, 6.08], "Ga108": [7.07, 7.42, 3.0]}}, {"charge": "−2", "unpaired_electrons": 1, "carriers": "some trapped elsewhere in the film", "lowest_of_the_charges_tried_at_fermi_levels": "above 3.66 eV and below 3.88 eV", "formation_energy_in_r2scan_ev": 9.22, "correction_included_in_hse06_ev": 0.2, "bonds_of_the_added_Ga": "O at 1.87, O at 1.90, O at 1.90, O at 1.92, O at 2.17 Å", "atoms_with_most_spin": [{"atom": "Ti75", "spin": 0.79, "from_the_added_atom_angstrom": 5.8, "bonds": "O at 1.97, O at 2.03, O at 2.05, O at 2.10, O at 2.13, O at 2.24, O at 2.24 Å"}], "unpaired_electrons_tried_in_either_method": [1], "starts": {"HSE06": 2, "r²SCAN": 12}, "largest_force_ev_per_angstrom": 0.044, "relaxed_positions_of_atoms_that_moved_over_0.15_angstrom": {"O18": [6.33, 1.7, 6.94], "O45": [5.94, 5.52, 4.44], "O58": [6.66, 8.32, 1.08], "O66": [6.55, 4.39, 7.1], "Ti81": [4.38, 0.01, 6.08], "Ga108": [7.06, 7.41, 3.0]}}, {"charge": "−3", "unpaired_electrons": 2, "carriers": "some trapped elsewhere in the film", "lowest_of_the_charges_tried_at_fermi_levels": "above 3.88 eV", "formation_energy_in_r2scan_ev": 12.4, "correction_included_in_hse06_ev": 0.36, "bonds_of_the_added_Ga": "O at 1.87, O at 1.89, O at 1.90, O at 1.92 Å", "atoms_with_most_spin": [{"atom": "Ti75", "spin": 0.81, "from_the_added_atom_angstrom": 5.7, "bonds": "O at 1.97, O at 2.03, O at 2.04, O at 2.10, O at 2.15, O at 2.22, O at 2.24 Å"}, {"atom": "Ti93", "spin": 0.79, "from_the_added_atom_angstrom": 3.1, "bonds": "O at 1.93, O at 1.96, O at 2.02, O at 2.09, O at 2.12, O at 2.14 Å"}], "other_minima": [{"uncorrected_energy_over_this_in_hse06_ev": 0.42, "unpaired_electrons": 0}], "unpaired_electrons_tried_in_either_method": [0, 2], "starts": {"HSE06": 4, "r²SCAN": 20}, "largest_force_ev_per_angstrom": 0.015, "relaxed_positions_of_atoms_that_moved_over_0.15_angstrom": {"O24": [5.02, 3.25, 3.0], "O45": [5.96, 5.69, 4.45], "O58": [6.68, 8.33, 1.01], "Ti80": [6.67, 5.05, 0.24]}}]}